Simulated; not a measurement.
{"formula": "(NH4)4P2O7", "space_group": "C2/c", "property": "band gap", "method": {"name": "HSE06, without phonons or spin–orbit coupling, but for the values that name the coupling", "program": "dft", "known_error": "In our tests on crystals of molecules or rare-gas atoms, HSE06's gap was 2 to 4.6 eV narrower than our G₀W₀'s and 3.8 narrower than one measured band gap, though 0.3 above one edge of absorption."}, "notes": ["HSE06's band edges were sought on its k-mesh, at points where the ground state's bands lie at or near their edges, and where its own levels pointed to a narrower gap. So a place that symmetry doesn't fix is usually taken from those bands, and is only rough.", "Coordinates of k are in the reciprocal axes of the conventional cell."], "structure": {"cell": {"a": 11.664, "b": 6.467, "c": 13.618, "beta": 104.81}, "sites": [["N", "8f", 0.07, 0.1816, 0.1011], ["N", "8f", 0.233, 0.3657, 0.621], ["H", "8f", 0.0164, 0.2943, 0.1188], ["H", "8f", 0.0388, 0.0372, 0.1167], ["H", "8f", 0.0597, 0.1914, 0.0226], ["H", "8f", 0.1589, 0.2006, 0.1389], ["H", "8f", 0.1861, 0.3179, 0.6716], ["H", "8f", 0.179, 0.4006, 0.55], ["H", "8f", 0.2101, 0.2541, 0.3872], ["H", "8f", 0.2214, 0.0005, 0.3499], ["P", "8f", 0.0922, 0.3557, 0.8477], ["O", "4e", 0, 0.5385, 0.25], ["O", "8f", 0.0238, 0.1992, 0.8933], ["O", "8f", 0.1311, 0.4579, 0.4164], ["O", "8f", 0.1904, 0.2585, 0.8082]], "relaxed_in": "r²SCAN+rVV10", "starting_structure": "a measured one from the Crystallography Open Database"}, "values": {"band_gap_eV": 6.55, "gap_type": "indirect", "valence_top_at": "near k = (0, 0.64, 0)", "conduction_bottom_at": "Γ", "least_direct_gap_eV": 6.64, "least_direct_gap_at": "Γ", "band_gap_with_spin_orbit_eV": 6.55}, "ground_state": {"method": "r²SCAN+rVV10", "program": "dft", "energy_above_hull_meV_per_atom": 0, "band_gap_eV": 5.24, "magnetic_order": "none"}, "notes_on_the_results": {"notes": ["Spin–orbit coupling doesn't change the gap in r²SCAN on this structure, and so is taken not to change HSE06's."]}, "run_times": {"this_property": ["HSE06 single point with band energies (58 atoms, 15 k-points, bands at 6 k-points): 30 s on 16 vCPUs (AMD EPYC).", "r²SCAN single point, 2 runs (58 atoms): 6 s (24 k-points) and 10 s (100 k-points) on 16 vCPUs (AMD EPYC).", "r²SCAN single point with band energies, 2 runs (58 atoms, 24 k-points): 6 s (bands at 14 k-points) and 16 s (bands at 64 k-points) on 16 vCPUs (AMD EPYC).", "r²SCAN+SOC single point with band energies (58 atoms, 24 k-points, with a search for the band edges over many further k-points): 22 s on 16 vCPUs (AMD EPYC).", "Together these used 24 vCPU-minutes.", "Of these, the runs added for a study of the band edges with spin–orbit coupling (methods run: r²SCAN, r²SCAN+SOC) used 16 vCPU-minutes.", "A calculation may also rest on runs that weren't added for it."]}}